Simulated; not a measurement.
{"formula": "HfZr2Ir2CuAl3", "space_group": "Amm2", "property": "Bader charges", "method": {"name": "r²SCAN, with Bader's analysis of the density", "program": "our DFT code", "known_error": "In our tests on over 100 crystals, our DFT code's and VASP's mean charges of an element differed by 0.01 e in the median, and by about 0.3 e at most, in perchlorates, where our DFT code's match a calculation with all the electrons."}, "notes": ["A Bader charge is not an oxidation state: in a salt it's usually smaller, and in an alloy it also counts how the atoms share the space.", "Our own script averages the atoms' charges, and gives any maximum of the density on a bond between two like atoms of a non-metal or metalloid to those atoms.", "Electrons between the atoms, as in an electride, count as an atom's unless the density has a maximum there.", "The values leave out spin–orbit coupling."], "values": {"mean_charges_e": {"Hf": 1.68, "Zr": 1.64, "Ir": -3.0, "Cu": -2.59, "Al": 1.21}, "mean_basin_volumes_Å3": {"Hf": 13.5, "Zr": 13.5, "Ir": 28.6, "Cu": 24.1, "Al": 10.2}}, "structure": {"cell": {"a": 3.413, "b": 12.426, "c": 7.193}, "sites": [["Hf", "2a", 0, 0, 0], ["Zr", "4d", 0, 0.2013, 0.3964], ["Ir", "4e", 0.5, 0.1652, 0.0968], ["Cu", "2a", 0, 0, 0.5987], ["Al", "2b", 0.5, 0, 0.3426], ["Al", "4e", 0.5, 0.1273, 0.7261]], "relaxed_in": "r²SCAN", "starting_structure": "a calculated one from the Open Quantum Materials Database"}, "ground_state": {"method": "r²SCAN", "program": "our DFT code", "energy_above_hull_meV_per_atom": 39, "magnetic_order": "none"}, "run_times": {"this_property": ["Our DFT code, r²SCAN single point with Bader charges (9 atoms, 576 k-points): 60 s on 4 vCPUs (AMD EPYC)."]}}